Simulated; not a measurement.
{"formula": "ScSnMoO6", "space_group": "P4_2nm", "property": "band gap and magnetic moments under pressure", "method": {"name": "r²SCAN+U (U = 2.7 eV on Mo), from cells of slightly less and more volume with the shape and atoms relaxed, at 0 K", "program": "dft", "known_error": "In our tests of r²SCAN on nine mostly stiff crystals without moments, the gap's dE/d ln V was on average 1.0 eV from the measured one and its dE/dP 7 meV per GPa, though a soft crystal's error per GPa can be many times that, and those tests say nothing of a magnet's slopes."}, "notes": ["The slopes leave out spin–orbit coupling, which can change them.", "The remaining notes are on the crystal's structure and ground state.", "The gap in r²SCAN+U may be too narrow, but a U on Mo or W can also open a gap in a crystal that is really a metal.", "r²SCAN+U can choose the wrong magnetic order, or give one to a crystal that really has none.", "A U can give moments to a compound with one d electron that really has none, as it does the metal SrVO₃, and VO₂, whose ions really pair."], "caution": "Some of these results are doubtful; see the notes after them.", "structure": {"cell": {"a": 4.71, "c": 9.556}, "sites": [["Sc", "2a", 0, 0, 0], ["Sn", "2a", 0, 0, 0.3368], ["Mo", "2a", 0, 0, 0.6691], ["O", "4c", 0.1894, 0.1894, 0.5093], ["O", "4c", 0.1943, 0.1943, 0.8312], ["O", "4c", 0.2106, 0.2106, 0.1744]], "relaxed_in": "r²SCAN+U (U = 2.7 eV on Mo)", "starting_structure": "a calculated one from the Alexandria database"}, "values": {"gap_slope_with_pressure_meV_per_GPa": 1.0, "gap_slope_with_log_volume_eV": -0.21, "least_direct_gap_slope_with_log_volume_eV": -0.31, "log_moment_slope_with_log_volume": 0.46, "hydrostatic_bulk_modulus_GPa": 212}, "ground_state": {"method": "r²SCAN+U", "program": "dft", "energy_above_hull_meV_per_atom": 28, "band_gap_eV": 2.0, "band_gap_with_spin_orbit_eV": 1.97, "magnetic_order": "antiferromagnetic"}, "notes_on_the_results": {"notes": ["With 2% less and more volume (steps of 0.02 in ln V), and the shape and atoms relaxed, in the same magnetic order, the pressure changes by +4.43 and −4.04 GPa, which is a bulk modulus of 212 GPa. Each 1% of volume changes a by 0.38% and c by 0.23%.", "The r²SCAN+U gap changes by +4 meV when squeezed and by −5 meV when stretched, so dE/d ln V is −0.21 eV and dE/dP is 1.0 meV per GPa.", "The least direct gap changes by +6 meV when squeezed and by −7 meV when stretched, so its dE/d ln V is −0.31 eV and its dE/dP is 1.4 meV per GPa.", "The integral of the spin density's size, which is 0.13 μB per atom, changes by −0.89% when squeezed and by +0.94% when stretched, so d ln m/d ln V is 0.46.", "A slope of under 1 eV in the volume is within the method's error, so even its sign is unsure."]}, "run_times": {"this_property": ["r²SCAN+U relaxation in a fixed cell, 5 runs (18 atoms, 192 k-points, spin-polarised): from 28 s (1 step) to 62 s (5 steps) on 16 vCPUs (AMD EPYC), summing to 3.9 min.", "r²SCAN+U single point with band energies, 3 runs (18 atoms, 192 k-points, bands at 42 k-points, spin-polarised): 31 to 78 s each on 16 vCPUs (AMD EPYC), summing to 2.4 min.", "Together these used 1.7 vCPU-hours."]}}